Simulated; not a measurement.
{"formula": "CsCa2Cl5", "space_group": "Immm", "property": "refractive index and optical absorption", "method": {"name": "r²SCAN+rVV10 by independent particles, moved to HSE06's gap, without excitons, local fields, phonons or spin–orbit coupling", "program": "dft", "known_error": "In our tests on 54 crystals with direct gaps over 1.2 eV, it missed the refractive index measured below the gap by 3% on average, while Abbe numbers were about a quarter too high, and absorption near the edge was often only half the measured."}, "notes": ["The onsets rest on HSE06's gap, which is too narrow in such halides, and leave out excitons, which lower a real edge and so take back part of that error. In our tests on five, that gap lay from 1.5 eV under the measured edge of absorption to 0.3 above it.", "Coordinates of k are in the reciprocal axes of the conventional cell.", "The remaining notes are on the crystal's structure and ground state.", "The gap of a halide in r²SCAN+rVV10 is typically 25 to 35% too narrow, by our tests."], "structure": {"cell": {"a": 4.228, "b": 7.028, "c": 14.748}, "sites": [["Cs", "2a", 0, 0, 0], ["Ca", "4j", 0.5, 0, 0.316], ["Cl", "2d", 0.5, 0, 0.5], ["Cl", "8l", 0, 0.2574, 0.3406]], "relaxed_in": "r²SCAN+rVV10", "starting_structure": "a guess, made by putting other elements into a known structure and scaling its cell"}, "values": {"refractive_index_at_long_wavelengths": 1.7, "electronic_permittivity": 2.91, "refractive_index_at_589_nm": 1.73, "refractive_index_at_589_nm_by_polarisation": {"along a": 1.72, "along b": 1.73, "along c": 1.73}, "birefringence_at_long_wavelengths": 0.012, "birefringence_at_589_nm": 0.013, "abbe_number": 49, "onset_of_direct_absorption_at_1_per_μm_eV": 6.78, "onset_above_band_gap_eV": 0.65, "onset_of_direct_absorption_at_10_per_μm_eV": 7.4, "direct_absorption_at_589_nm_per_μm": 0, "efficiency_of_an_ideal_solar_cell_0.5_μm_thick_by_direct_absorption_percent": 0.0}, "ground_state": {"method": "r²SCAN+rVV10", "program": "dft", "energy_above_hull_meV_per_atom": 23, "magnetic_order": "none"}, "notes_on_the_results": {"notes": ["Every transition is moved up by 1.00 eV, which makes the least direct gap 6.24 eV, as in HSE06. The band gap in HSE06 is 6.13 eV, and without phonons nothing is absorbed between the two.", "The transition across r²SCAN+rVV10's least direct gap, at the zone-boundary point k = (0, 0, 1), is weak: its Kane energy 2|p|²/m is 0.04 eV, as a mean over polarisations (0.12 along a, 0.00 along b and 0.00 along c). The first transition at that point whose mean Kane energy is 1 eV or more lies 1.33 eV higher.", "Direct absorption that is under 1 per μm, but can still matter in a thick piece, begins at the least direct gap of 6.24 eV.", "Some polarisation reaches 1 per μm at 6.71 eV, and at 6.84 eV all of them do, a spread of 0.13 eV. By axis, it is first reached at 6.82 eV along a, 6.84 eV along b and 6.71 eV along c.", "Up to 13 eV, the mean ε₂, smoothed by 0.1 eV, has a peak of 5.5 at 9.6 eV."]}, "run_times": {"this_property": ["HSE06 single point with band energies (8 atoms, 36 k-points, bands at 4 k-points): 17 s on 16 vCPUs (Intel Xeon).", "r²SCAN+rVV10 single point with independent-particle optics (8 atoms, 80 k-points, 82 bands, k·p interpolation between the k-points): 44 s on 4 vCPUs (Intel Xeon).", "r²SCAN+rVV10 single point with independent-particle optics (8 atoms, 80 k-points, 1 k-point for the optics, 33 empty bands): 25 s on 4 vCPUs (Intel Xeon).", "Together these used 9.1 vCPU-minutes."]}}